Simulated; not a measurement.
{"material": "amorphous In₇₀Ge₂₅Sn₅ oxide", "family": "amorphous oxide semiconductors", "design": {"base": "In", "second": "Ge", "second_percent": 25, "third": "Sn", "third_percent": 5, "fourth": null, "fourth_percent": 0}, "nominal_atomic_percent": {"Ge": 9.43, "In": 26.42, "O": 62.26, "Sn": 1.89}, "method": "The learned potential PET-MAD-S 1.6 cooled 6 melts of about 98 atoms (starting temperature 3300 to 3900 K) at 72 to 85 K/ps, with its pressure corrected to DFT's, to 45% of their starting temperature, and then to 300 K in a few ps. r²SCAN+rVV10 then relaxed each glass's atoms and volume at 0 K. Springs kept the hot anions from pairing. So fast a quench leaves more disorder than a real glass has, and the composition may really crystallise or unmix. VASP then calculated the cells in r²SCAN+rVV10 at one k-point, without spin. A cell counts as relaxed if no force is over 0.15 eV/Å. A learned potential proposes how the ions follow a strain or a field, and directions in which it slides are pinned. That can leave one cell's modulus a fifth too high. The moduli are Voigt's averages, an upper bound. Neighbours are counted within 1.32 times the cation's usual distance to its three nearest anions, and their means are over the cations. The mean bond length averages each kind of bond's median. The formation energy is from the elements' crystals and molecules, whose runs had their own cutoff and k-meshes, with no correction. The electrons' responses are plain r²SCAN's. ε∞ is from our DFT code, by perturbation theory on a 3×3×3 mesh, with the cells as VASP had relaxed them. The ions' part of κ is VASP's, with Born charges from a finite field at one k-point. The spectrum is VASP's, of independent electrons on a 3×3×3 mesh, with the empty bands raised by HSE06's shift. Tauc's line is fitted where α is 30,000 to 200,000 per cm, and no gap is given where it ends well below the cells' lowest transitions. The index is at 633 nm, from our DFT code's ε∞, with that spectrum's dispersion.", "check_against_measurements": {"summary": "Against measurements on dense films and bulk glasses of oxides and oxynitrides, this method's mean error, and its root-mean-square error in a change, were: density 1% low and 5% (45 cases); Young's modulus 18% low and 21% (29 cases); index 1% high and 3% (34 cases); dielectric constant κ 3% low and 37% (76 cases); Tauc gap 13% low and 23% (31 cases, and 1 with no value). Over amorphous materials of all sorts, they were 1% high and 2% for 50 bond lengths, and 1% high and 13% for 53 coordination numbers. No formation energy or thermal conductivity was compared. Those cases had ε∞ from VASP's finite field at one k-point, so the index and κ with our DFT code's ε∞ haven't been compared with measurements.", "properties": {"density": {"bar": "met", "least_change_taken_as_resolved": "12%"}, "Young's modulus": {"bar": "missed, with an error in a change of 21% (23% among films), against a bar of 11% and 64% for predicting no change", "least_change_taken_as_resolved": "26%"}, "refractive index": {"bar": "missed, with an error in a change of 4.1% among films, against a bar of 3.5% and 19% for predicting no change", "least_change_taken_as_resolved": "7%"}, "dielectric constant κ": {"bar": "missed, with an error in a change of 37% (45% among films), against a bar of 15% and 90% for predicting no change", "least_change_taken_as_resolved": "57%"}, "mean bond length": {"bar": "missed, with an error in a change of 2.7% among films, against a bar of 2% and 22% for predicting no change", "least_change_taken_as_resolved": "4%"}, "mean coordination number": {"bar": "missed, with an error in a change of 13% (15% among films), against a bar of 10% and 69% for predicting no change", "least_change_taken_as_resolved": "17%"}}}, "density_g_per_cm3": {"mean": 6.283, "standard_error": 0.048, "cells": 6}, "youngs_modulus_gpa": {"mean": 101.564, "standard_error": 3.828, "cells": 6}, "refractive_index": {"mean": 2.084, "standard_error": 0.013, "cells": 4}, "static_dielectric_constant": {"mean": 13.991, "standard_error": 0.533, "cells": 4}, "mean_coordination": {"mean": 5.386, "standard_error": 0.036, "cells": 6}, "mean_bond_length_angstrom": {"mean": 2.077, "standard_error": 0.002, "cells": 6}, "formation_energy_ev_per_atom": {"mean": -1.784, "standard_error": 0.002, "cells": 6}, "reuss_lower_bound_on_youngs_modulus_gpa": 91.964, "neighbours": {"Ge": {"O": {"number": 4.429, "median_distance_angstrom": 1.786}}, "In": {"O": {"number": 5.686, "median_distance_angstrom": 2.157}}, "O": {"Ge": {"number": 0.674, "median_distance_angstrom": 1.786}, "In": {"number": 2.41, "median_distance_angstrom": 2.157}, "Sn": {"number": 0.179, "median_distance_angstrom": 2.087}}, "Sn": {"O": {"number": 6.0, "median_distance_angstrom": 2.087}}}, "notes_on_the_results": {"remarks": ["HSE06's highest filled and lowest empty levels at Γ, which may be a defect's, lie 2.39, 2.50, 2.50, 2.42 eV apart in the cells. It puts the six levels on each side of the gap 1.13 eV further apart, on average, than r²SCAN does.", "No Tauc gap is given, since the fitted line ends below the cells' lowest transitions.", "The cells' own indices are 2.098, 2.073, 2.052, 2.111, and those cells' mean density is 6.311 g/cm³."]}, "run_times": ["r²SCAN response to a field in our DFT code, 4 runs (98 to 101 atoms): 27 to 31 s each on one H100."]}